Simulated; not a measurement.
{"title": "First ligand exchange, on hydroxylated bixbyite In₂O₃(111), with 3.4 bridging OH per nm²: SiMe₃(NMe₂) binds at O–H and loses NMe₂ as HNMe₂", "sort": "first ligand exchange", "process": "Steps of this sort occur in an inhibitor's adsorption for area-selective deposition. These molecules and this surface are one of many combinations that were calculated for comparison, and need not be a working process.", "equation": "O–H* + SiMe₃(NMe₂) → O–SiMe₃* + HNMe₂", "notation": "A star marks what is bound to the surface. Me is methyl and NMe₂ is dimethylamido.", "surface": "hydroxylated bixbyite In₂O₃(111), with 3.4 bridging OH per nm²", "molecules": ["SiMe₃(NMe₂), (dimethylamino)trimethylsilane (DMATMS)", "HNMe₂, dimethylamine"], "series": [{"series": "on several surfaces: SiMe₃(NMe₂) binds at X–H and loses NMe₂ as HNMe₂", "what_changes": "the surface", "here": "hydroxylated bixbyite In₂O₃(111), with 3.4 bridging OH per nm²"}, {"series": "on hydroxylated bixbyite In₂O₃(111), with 3.4 bridging OH per nm²: a precursor of Si binds at O–H and loses NMe₂ as HNMe₂", "what_changes": "the rest of the precursor", "here": "SiMe₃(NMe₂)"}], "method": {"slab": "The slab was cut from the bulk crystal, with 3 trilayers, of which the lowest is held. Water was split on it, at places that were sought with the learned potential PET-MAD and ranked in r²SCAN+rVV10. Its back has the same ending, which is held too. The cell has r²SCAN+rVV10's own lattice constants. For this record DFT relaxed all but the 49 held atoms of the slab's 138 (In₄₈H₁₂O₇₈), in a periodic cell of 14.32 by 14.32 Å at 120° (1.78 nm²) that is 27.5 Å high.", "dft": "Plane-wave PAW DFT in our DFT code, with a cutoff of 540 eV (around which the plane waves fade out), the Γ point alone, Gaussian smearing of 0.01 eV and a dipole correction. Each gas is one molecule in a box, at the same cutoff. Structures were converged on r²SCAN+rVV10's own forces, to 0.03 eV/Å unless a doubt says otherwise, by our optimiser, in which a learned potential only chooses the next point. Each energy is then a single point with a search for lower electronic states, magnetic ones included. The values in HSE06-D3(BJ), rev-vdW-DF2 and RPBE are such single points on r²SCAN+rVV10's structures, and not those methods' own minima or saddles. RPBE has no dispersion term, so can put a state that dispersion binds, as it does a large adsorbed molecule, far too high.", "search": "Paths were searched with the potential PET-MAD (PET-MAD-S 1.6, learned from r²SCAN without spin), with D3(BJ) added. From 9 choices of reacting atoms it relaxed 211 poses with the bonds half made, tried to climb from 30 of them to saddles, and drove the bonds from 20 other starts, and found 34 paths, repeats included. The choices were of these sorts: at an OH bonded to two In, with that group's own hydrogen; at an OH bonded to three In, with that group's own hydrogen; at an OH bonded to three In, with the proton of a neighbour, an OH bonded to three In; at an OH bonded to three In, with the proton of a neighbour, an OH bonded to two In; at an OH bonded to two In, with the proton of a neighbour, an OH bonded to three In; at an O atom bonded to three In, with the proton of a neighbour, an OH bonded to two In. A second learned potential made 151 further searches for saddles and relaxed 200 poses of the adsorbed gas. 7 of the lowest paths were then tried in DFT. The record gives one that runs downhill from the gas if there is one, and otherwise the lowest, preferring those without side reactions. Each saddle has a negative curvature in DFT, and was followed down on both sides. A lower path, or another reaction altogether, may exist. Any barrier between the gas and the path's start wasn't searched for in DFT.", "zero_point_terms": "They are harmonic, from the vibrations of 15 atoms at and around the reacting bonds, with all the others held. Each is for r²SCAN+rVV10's own states, and needn't suit a method whose value is between others. None is given for a value whose free molecule isn't wholly among those atoms. ", "warnings": "The optimiser's points go through the program's interface for dynamics, which can warn of a trajectory's energy whenever the search jumps to an unrelated structure. A real change of electronic state at a given structure shows against its single point, and is then listed as a doubt."}, "known_errors": ["This sort of step missed our check against measurements. Against 4 measured apparent activation energies, of silanes with silica's OH and of water with Al–CH₃, with zero-point terms added, r²SCAN+rVV10 was off by 0.27 eV on average (31% of their mean size), and too low in 2. On the same structures the error was 0.26 eV (30%) in HSE06-D3(BJ), 0.28 eV (33%) in rev-vdW-DF2, 0.48 eV (56%) in RPBE. Of 5 differences over 0.3 eV between those cases, r²SCAN+rVV10 had the right sign in 3, and was off by 0.45 eV (55%) on average. One reference was measured in supercritical CO₂, and one is our slope through two measured rates. No barrier of a metal precursor, or on a nitride, was checked. As a rough test of energies, one molecule's ligand exchanges in r²SCAN+rVV10 released this share of a whole cycle's measured heat, which includes the film's condensation: 72% for Al₂O₃.", "In 97 random steps of this kind, searched with one potential, a second search with twice the tries found a path more than 0.1 eV lower, or one with no barrier, in 16, where barriers averaged 0.9 eV. Three slower ones hadn't ended, and neither search can find a mechanism that wasn't among its routes.", "On our structures, mostly of non-metals, VASP's single points repeated 133 of r²SCAN+rVV10's barriers to 0.008 eV on average (1% of their mean size), and 159 reaction energies to 0.012 eV (1%). A finer k-mesh moved such values by under 0.01 eV on average (under 1%), and by 0.17 eV at most.", "Energies are electronic ones, extrapolated to no smearing, with no zero-point, thermal or entropy terms and no spin–orbit coupling. They hold for this slab and coverage, and the slab's size wasn't varied for this case."], "doubts": ["Some of these results are doubtful; see the notes after them."], "reacting_bonds": {"site_and_mechanism": "at an OH bonded to two In, with the proton of a neighbour, an OH bonded to three In", "bonds_to_form": ["H134–N153", "Si139–O130"], "bonds_to_break": ["O128–H134"], "bonds_free_to_break_or_stay": ["Si139–N153"]}, "outcome": "Two saddles were found on the path.", "values": [{"quantity": "barrier", "definition": "The energy of saddle 2 less that of the adsorbed complex. It's the path's largest rise from a minimum to a later saddle. The path itself starts 0.06 eV above the latter, and no barrier between those two was calculated. In HSE06-D3(BJ), another of the path's saddles or minima gives a larger value, which is the one given.", "eV": {"r²SCAN+rVV10": 0.74, "HSE06-D3(BJ)": 0.83, "rev-vdW-DF2": 0.78, "RPBE": 1.07}, "agreement": "The slab's 3 methods with dispersion span 0.09 eV, or 12% of r²SCAN+rVV10's value.", "zero_point_term_to_add_eV": {"r²SCAN+rVV10": 0.08}}, {"quantity": "saddle's energy from the gas", "definition": "The energy of saddle 2 less that of the reactants apart. It's negative where the saddle lies below the gas's level. In HSE06-D3(BJ), another of the path's saddles or minima gives a larger value, which is the one given.", "eV": {"r²SCAN+rVV10": -0.22, "HSE06-D3(BJ)": -0.23, "rev-vdW-DF2": -0.1, "RPBE": 1.1}, "agreement": "The slab's 3 methods with dispersion agree on the sign, and span 0.13 eV, or 59% of r²SCAN+rVV10's value. RPBE, without dispersion, has the opposite sign to r²SCAN+rVV10."}, {"quantity": "reverse barrier", "definition": "The energy of saddle 2 less that of the path's end. It's the largest such rise on the way back from the path's end. In HSE06-D3(BJ), another of the path's saddles or minima gives a larger value, which is the one given.", "eV": {"r²SCAN+rVV10": 0.55, "HSE06-D3(BJ)": 0.72, "rev-vdW-DF2": 0.59, "RPBE": 0.91}, "agreement": "The slab's 3 methods with dispersion span 0.17 eV, or 31% of r²SCAN+rVV10's value.", "zero_point_term_to_add_eV": {"r²SCAN+rVV10": -0.01}}, {"quantity": "adsorption energy", "definition": "The energy of the adsorbed complex less that of the reactants apart. It's negative where the gas binds, before it reacts. Only places near the reacting sites were searched.", "eV": {"r²SCAN+rVV10": -0.96, "HSE06-D3(BJ)": -1.06, "rev-vdW-DF2": -0.89, "RPBE": 0.03}, "agreement": "The slab's 3 methods with dispersion agree on the sign, and span 0.17 eV, or 18% of r²SCAN+rVV10's value."}, {"quantity": "reaction energy", "definition": "The energy of the products apart less that of the reactants apart. It's negative where the step releases energy. The surface after was relaxed from this path's end, and may not be in its lowest form.", "eV": {"r²SCAN+rVV10": -0.24, "HSE06-D3(BJ)": -0.37, "rev-vdW-DF2": -0.23, "RPBE": 0.04}, "agreement": "The slab's 3 methods with dispersion agree on the sign, and span 0.14 eV, or 58% of r²SCAN+rVV10's value. RPBE, without dispersion, has the opposite sign to r²SCAN+rVV10."}, {"quantity": "reaction energy to the lowest product found", "definition": "The same equation's energy, to the lowest product of a separate search over sites and conformers, which a learned potential proposed and DFT relaxed. No path to that product was calculated. This case's series take this value. Its route or site, before it relaxed: at an OH bonded to two In, with that group's own hydrogen. In it O130 is bonded to Si139, In115 and In109; Si139 is bonded to O130, C148, C144 and C140.", "eV": {"r²SCAN+rVV10": -1.06, "HSE06-D3(BJ)": -1.17, "rev-vdW-DF2": -0.92, "RPBE": -0.51}, "agreement": "The slab's 3 methods with dispersion agree on the sign, and span 0.25 eV, or 24% of r²SCAN+rVV10's value. RPBE, without dispersion, has the same sign as r²SCAN+rVV10."}, {"quantity": "reaction energy before anything leaves", "definition": "The energy of the path's end less that of the reactants apart.", "eV": {"r²SCAN+rVV10": -0.77, "HSE06-D3(BJ)": -0.95, "rev-vdW-DF2": -0.69, "RPBE": 0.19}, "agreement": "The slab's 3 methods with dispersion agree on the sign, and span 0.26 eV, or 34% of r²SCAN+rVV10's value. RPBE, without dispersion, has the opposite sign to r²SCAN+rVV10."}, {"quantity": "desorption energy of what leaves", "definition": "The energy of the products apart less that of the path's end. It includes the surface's relaxation afterwards, and no barrier to it was searched for.", "eV": {"r²SCAN+rVV10": 0.53, "HSE06-D3(BJ)": 0.58, "rev-vdW-DF2": 0.47, "RPBE": -0.16}, "agreement": "The slab's 3 methods with dispersion agree on the sign, and span 0.11 eV, or 21% of r²SCAN+rVV10's value. RPBE, without dispersion, has the opposite sign to r²SCAN+rVV10."}], "notes": ["Where two minima follow each other on the path, the saddle between them wasn't located. They can differ in conformation or in bonding.", "The first search's path had its top at -0.22 eV from the reactants apart in r²SCAN+rVV10, and a saddle at which none of the step's bonds was clearly changing. So the search was repeated from another seed. That gave a path whose saddles and end reach -0.22 eV, and whose last energy, with any further reactions, is -0.24 eV. It was less sound or not clearly better, so this record gives the first. The first's last energy is -0.24 eV.", "No rate is given, since the barrier or the vibrations that were calculated don't support one."], "states": {"about": "All of these are r²SCAN+rVV10's, unless a key names another method. An atom's number is its place in the cell, and a bonded neighbour is any atom within about 1.3 times the sum of the covalent radii, which at a saddle can be a mere contact. Energies count from the surface before the step, with any arriving gas far away. An imaginary wavenumber is from DFT's curvature along a direction that the optimiser's model gave, so its size is a lower limit. Stiff vibrations are the harmonic ones above 1300 cm⁻¹, of the atoms around the reacting bonds alone. A slab's gap and edges are those of the whole thin slab at its k-points, surface states and underside included, so they aren't the material's own. Where a molecule has no bound empty level, its LUMO is a state of its box. The dipole is the whole cell's, and is positive where its positive end is on top.", "in_order": [{"state": "the surface before the step", "is": "a minimum", "lengths_Å": {"O128–H134": 0.96}, "stiff_vibrations_per_cm": [3813, 3833], "bonded_neighbours_Å": {"O128": "H134 0.96, In108 2.28, In115 2.31, In105 2.43", "O130": "H138 0.96, In115 2.25, In109 2.29", "H134": "O128 0.96"}, "bader_charges_e": {"O128": -1.26, "O130": -1.25, "H134": 0.57}, "gap_eV": {"r²SCAN+rVV10": 1.77, "HSE06-D3(BJ)": 2.74}, "band_edges_from_the_vacuum_eV": {"r²SCAN+rVV10": {"highest_filled": -5.77, "lowest_empty": -4.0}, "HSE06-D3(BJ)": {"highest_filled": -6.43, "lowest_empty": -3.69}}, "dipole_e_Å": 0.02}, {"state": "the arriving gas", "is": "a molecule of SiC₅H₁₅N", "lengths_Å": {"Si139–N153": 1.73}, "bonded_neighbours_Å": {"Si139": "N153 1.73, C144 1.87, C140 1.87, C148 1.88", "N153": "C154 1.45, C152 1.45, Si139 1.73"}, "bader_charges_e": {"Si139": 3.02, "N153": -1.51}, "homo_lumo_gap_eV": {"r²SCAN+rVV10": 4.76, "HSE06-D3(BJ)": 5.13}}, {"state": "the adsorbed complex", "is": "a minimum off the path, the lowest that was found with the gas whole, which may lie at another site", "energy_eV": -0.96, "lengths_Å": {"Si139–N153": 1.76, "N153–H135": 1.71, "Si139–H135": 2.75}, "stiff_vibrations_per_cm": [3803, 3834], "bonded_neighbours_Å": {"H135": "O129 1.01", "Si139": "N153 1.76, C144 1.86, C148 1.87, C140 1.87", "N153": "C152 1.47, C154 1.47, Si139 1.76"}, "bader_charges_e": {"H135": 0.6, "Si139": 3.0, "N153": -1.49, "sum over the atoms from the gas": 0.06}, "gap_eV": {"r²SCAN+rVV10": 1.77, "HSE06-D3(BJ)": 2.74}, "dipole_e_Å": 0.3}, {"state": "the path's start", "is": "a minimum", "energy_eV": -0.9, "lengths_Å": {"H134–N153": 1.76, "Si139–O130": 3.98, "O128–H134": 1.0, "Si139–N153": 1.77}}, {"state": "saddle 1", "is": "a saddle", "energy_eV": -0.24, "lengths_Å": {"H134–N153": 1.09, "Si139–O130": 2.78, "O128–H134": 1.56, "Si139–N153": 1.87}, "angles_deg": {"O128–H134–N153": 159, "Si139–N153–H134": 118, "N153–Si139–O130": 78}, "imaginary_wavenumber_per_cm": 49, "stiff_vibrations_per_cm": [1311, 1570, 2321, 3800], "bonded_neighbours_Å": {"O128": "In108 2.17, In115 2.22, In105 2.23", "O130": "H138 0.96, In115 2.15", "H134": "N153 1.09", "Si139": "C144 1.86, C140 1.87, C148 1.88, N153 1.87", "N153": "H134 1.09, C152 1.48, C154 1.49, Si139 1.87"}, "bader_charges_e": {"O128": -1.29, "O130": -1.24, "H134": 0.53, "Si139": 2.97, "N153": -1.37}, "gap_eV": {"r²SCAN+rVV10": 1.78, "HSE06-D3(BJ)": 2.75}, "dipole_e_Å": 0.55, "other_bonds_since_the_reactants": "In109–O130 parted"}, {"state": "intermediate 1", "is": "a minimum", "energy_eV": -0.29, "lengths_Å": {"H134–N153": 1.07, "Si139–O130": 2.01, "O128–H134": 1.57, "Si139–N153": 1.92}, "other_bonds_since_the_reactants": "In109–O130 parted"}, {"state": "saddle 2", "is": "a saddle", "energy_eV": -0.22, "lengths_Å": {"H134–N153": 1.05, "Si139–O130": 1.87, "O128–H134": 1.65, "Si139–N153": 2.02}, "angles_deg": {"O128–H134–N153": 167, "Si139–N153–H134": 109, "N153–Si139–O130": 78}, "imaginary_wavenumber_per_cm": 51, "stiff_vibrations_per_cm": [1399, 1569, 2838, 3803], "bonded_neighbours_Å": {"O128": "In108 2.13, In115 2.19, In105 2.20", "O130": "H138 0.96, Si139 1.87, In115 2.25", "H134": "N153 1.05", "Si139": "O130 1.87, C144 1.88, C140 1.92, C148 1.93, N153 2.02", "N153": "H134 1.05, C152 1.47, C154 1.48, Si139 2.02"}, "bader_charges_e": {"O128": -1.28, "O130": -1.37, "H134": 0.49, "Si139": 3.01, "N153": -1.26}, "gap_eV": {"r²SCAN+rVV10": 1.7, "HSE06-D3(BJ)": 2.61}, "dipole_e_Å": -0.01, "other_bonds_since_the_reactants": "In109–O130 parted"}, {"state": "intermediate 2", "is": "a minimum", "energy_eV": -0.8, "lengths_Å": {"H134–N153": 1.02, "Si139–O130": 1.69, "O128–H134": 1.88, "Si139–N153": 4.27}, "other_bonds_since_the_reactants": "In109–O130 parted"}, {"state": "the path's end", "is": "a minimum", "energy_eV": -0.77, "lengths_Å": {"H134–N153": 1.02, "Si139–O130": 1.69, "O128–H134": 2.0, "Si139–N153": 4.2}, "stiff_vibrations_per_cm": [1546, 3347, 3557], "bonded_neighbours_Å": {"O128": "In108 2.13, In115 2.15, In105 2.20", "O130": "H138 0.98, Si139 1.69, In115 2.34", "H134": "N153 1.02", "Si139": "O130 1.69, C148 1.85, C140 1.86, C144 1.86", "N153": "H134 1.02, C152 1.44, C154 1.46"}, "bader_charges_e": {"O128": -1.26, "O130": -1.46, "H134": 0.41, "Si139": 3.04, "N153": -1.07}, "gap_eV": {"r²SCAN+rVV10": 0.73, "HSE06-D3(BJ)": 1.71}, "dipole_e_Å": -0.11, "other_bonds_since_the_reactants": "In109–O130 parted"}, {"state": "the surface after the step", "is": "a minimum", "lengths_Å": {"Si139–O130": 1.69}, "stiff_vibrations_per_cm": [3458], "bonded_neighbours_Å": {"O128": "In108 2.12, In115 2.15, In105 2.19", "O130": "H138 0.98, Si139 1.69, In115 2.35", "Si139": "O130 1.69, C148 1.85, C144 1.86, C140 1.86"}, "bader_charges_e": {"O128": -1.26, "O130": -1.46, "Si139": 3.04}, "gap_eV": {"r²SCAN+rVV10": 1.69, "HSE06-D3(BJ)": 2.67}, "band_edges_from_the_vacuum_eV": {"r²SCAN+rVV10": {"highest_filled": -5.65, "lowest_empty": -3.96}, "HSE06-D3(BJ)": {"highest_filled": -6.34, "lowest_empty": -3.67}}, "dipole_e_Å": 0.03, "other_bonds_since_the_reactants": "In109–O130 parted"}, {"state": "the leaving gas", "is": "a molecule of C₂H₇N", "lengths_Å": {"H134–N153": 1.01}, "stiff_vibrations_per_cm": [1478, 3515], "bonded_neighbours_Å": {"H134": "N153 1.01", "N153": "H134 1.01, C154 1.45, C152 1.45"}, "bader_charges_e": {"H134": 0.34, "N153": -1.03}, "homo_lumo_gap_eV": {"r²SCAN+rVV10": 5.15, "HSE06-D3(BJ)": 5.6}}]}, "structures": {"about": "Positions in Å of the reacting groups and the atoms that hold them, with the vacuum along +z. The slab is periodic in its plane, so two bonded atoms may be printed a cell apart. The minima and saddles are r²SCAN+rVV10's.", "the path's start": "In105 5.36 9.43 14.12; In108 7.14 12.40 14.21; In109 0.17 12.41 14.32; In115 3.68 12.57 14.46; O128 5.46 11.46 15.37; O130 1.91 11.89 15.69; H134 5.55 11.39 16.36; H138 1.85 12.09 16.63; Si139 4.24 11.13 18.83; C140 3.46 12.81 18.61; H141 3.59 13.22 17.60; H142 2.39 12.76 18.81; H143 3.87 13.54 19.31; C144 3.28 9.78 17.98; H145 3.33 9.87 16.89; H146 2.22 9.83 18.26; H147 3.64 8.78 18.24; C148 4.38 10.75 20.66; H149 4.86 9.78 20.83; H150 3.39 10.71 21.12; H151 4.95 11.51 21.19; C152 6.69 12.31 18.47; N153 5.84 11.19 18.09; C154 6.60 9.94 18.07; H155 6.12 13.24 18.48; H156 7.51 12.42 17.74; H157 7.16 12.18 19.45; H158 5.97 9.11 17.72; H159 7.01 9.68 19.06; H160 7.43 10.01 17.36", "saddle 1": "In105 5.37 9.50 14.13; In108 7.10 12.35 14.27; In109 0.07 12.45 14.24; In115 3.77 12.55 14.47; O128 5.46 11.39 15.31; O130 2.46 12.04 16.10; H134 4.74 10.99 16.64; H138 2.29 12.89 16.53; Si139 2.88 10.42 18.31; C140 2.17 12.01 18.97; H141 2.71 12.90 18.65; H142 1.14 12.12 18.61; H143 2.14 12.01 20.06; C144 1.86 9.38 17.17; H145 1.30 10.01 16.47; H146 1.15 8.77 17.75; H147 2.51 8.68 16.62; C148 3.18 9.35 19.83; H149 3.47 8.32 19.58; H150 2.24 9.29 20.38; H151 3.92 9.76 20.52; C152 5.36 11.69 18.41; N153 4.62 10.65 17.67; C154 5.38 9.37 17.69; H155 4.90 12.66 18.22; H156 6.39 11.71 18.04; H157 5.36 11.48 19.48; H158 4.81 8.59 17.17; H159 5.60 9.07 18.71; H160 6.31 9.51 17.13", "saddle 2": "In105 5.38 9.49 14.16; In108 7.12 12.35 14.24; In109 -0.03 12.48 14.20; In115 3.84 12.56 14.44; O128 5.51 11.40 15.25; O130 2.89 12.27 16.45; H134 4.76 11.11 16.69; H138 2.52 13.15 16.60; Si139 2.52 11.18 17.93; C140 1.24 12.51 18.43; H141 1.74 13.39 18.85; H142 0.61 12.87 17.60; H143 0.57 12.14 19.21; C144 1.75 9.76 16.97; H145 1.07 10.15 16.21; H146 1.18 9.10 17.63; H147 2.52 9.14 16.50; C148 2.68 10.48 19.72; H149 3.25 9.56 19.82; H150 1.66 10.26 20.06; H151 3.08 11.21 20.43; C152 5.27 11.93 18.44; N153 4.51 10.90 17.69; C154 5.08 9.56 17.95; H155 4.90 12.92 18.16; H156 6.33 11.87 18.18; H157 5.15 11.78 19.51; H158 4.43 8.80 17.51; H159 5.18 9.38 19.02; H160 6.05 9.49 17.47", "the path's end": "In105 5.37 9.50 14.18; In108 7.12 12.35 14.25; In109 -0.02 12.49 14.19; In115 3.86 12.55 14.39; O128 5.48 11.42 15.24; O130 2.76 12.62 16.46; H134 5.72 10.60 17.05; H138 3.03 13.55 16.54; Si139 2.03 11.80 17.74; C140 0.37 12.58 18.05; H141 0.45 13.65 18.25; H142 -0.32 12.46 17.21; H143 -0.11 12.12 18.92; C144 1.84 10.07 17.08; H145 1.06 10.06 16.31; H146 1.55 9.37 17.86; H147 2.78 9.71 16.65; C148 3.13 11.90 19.22; H149 4.10 11.44 19.01; H150 2.69 11.38 20.08; H151 3.30 12.94 19.52; C152 7.31 10.43 18.29; N153 5.92 10.23 17.98; C154 5.55 8.82 18.06; H155 7.57 11.49 18.17; H156 8.00 9.82 17.66; H157 7.52 10.16 19.33; H158 4.52 8.69 17.72; H159 5.61 8.49 19.10; H160 6.19 8.18 17.44"}, "notes_on_the_results": {"doubts": ["Another proposed path, which might be lower, came to nothing in DFT. The path has a hump, at which no saddle was found.", "At saddle 2 none of the step's own bonds is clearly forming or breaking: each is either well beyond a bond's length or little changed by the unstable mode, in which H143 moves most. So it's either a very loose saddle or that of another motion on the way, such as a group's turning. Values that rest on it are this path's, and a better path may lie lower."]}, "run_times": ["search for the step's paths with the learned potential PET-MAD and D3(BJ), 2 runs (160 atoms): 4,214 to 9,103 s each on 16 vCPUs (AMD EPYC, Intel Xeon).", "first guesses at the step's saddles with the learned potential PET-MAD and D3(BJ), 2 runs (160 atoms): 586 to 674 s each on 16 vCPUs (AMD EPYC, Intel Xeon).", "searches for saddles and their ends with a learned potential, and not DFT, 6 runs (160 atoms): 31 to 409 s each on one shared H100.", "turning groups about their bonds, with no energies, 2 runs: 4 s each on 4 vCPUs (AMD EPYC, Intel Xeon).", "relaxations with a learned potential, and not DFT, 3 runs (150 to 160 atoms): 20 to 31 s each on one shared H100.", "checks of the proposed structures with the learned potential PET-MAD and D3(BJ), 3 runs (160 atoms): 92 to 610 s each on 8 vCPUs (AMD EPYC).", "r²SCAN+rVV10 relaxation in our DFT code, with the learned potential PET-MAD choosing the steps, 15 runs (138 to 160 atoms): 72 to 326 s each on 16 vCPUs (AMD EPYC, Intel Xeon).", "r²SCAN+rVV10 single point in our DFT code, with a search for lower electronic states, 27 runs (138 to 160 atoms): 74 to 265 s each on 16 vCPUs (AMD EPYC, Intel Xeon).", "r²SCAN+rVV10 relaxation of a molecule in our DFT code, with the learned potential PET-MAD choosing the steps, 4 runs (10 to 22 atoms): 26 to 41 s each on 8 vCPUs (AMD EPYC, Intel Xeon).", "r²SCAN+rVV10 single point of a molecule in our DFT code, with a search for lower electronic states, 4 runs (10 to 22 atoms): 23 to 52 s each on 8 vCPUs (AMD EPYC, Intel Xeon).", "r²SCAN+rVV10 search for saddles and their ends in our DFT code, with the learned potential PET-MAD choosing the steps, 4 runs (160 atoms): 2,605 to 10,726 s each on 16 vCPUs (AMD EPYC).", "search for the lowest product with the learned potential PET-MAD and D3(BJ) (160 atoms): 632 s on 16 vCPUs (Intel Xeon).", "rev-vdW-DF2 single point in our DFT code, with a search for lower electronic states, 2 runs (138 to 150 atoms): 68 to 105 s each on 16 vCPUs (AMD EPYC).", "RPBE single point in our DFT code, with a search for lower electronic states, 2 runs (138 to 150 atoms): 53 to 56 s each on 16 vCPUs (AMD EPYC).", "HSE06-D3(BJ) single point in our DFT code, with a search for lower electronic states, 2 runs (138 to 150 atoms): 19 to 20 s each on one H200.", "ωB97M-V single point in our DFT code, with a search for lower electronic states (150 atoms): 46 s on one H200.", "rev-vdW-DF2 single point of a molecule in our DFT code, with a search for lower electronic states, 3 runs (10 to 22 atoms): 17 to 30 s each on 8 vCPUs (AMD EPYC, Intel Xeon).", "RPBE single point of a molecule in our DFT code, with a search for lower electronic states, 3 runs (10 to 22 atoms): 11 to 18 s each on 8 vCPUs (AMD EPYC, Intel Xeon).", "HSE06-D3(BJ) single point of a molecule in our DFT code, with a search for lower electronic states (22 atoms): 15 s on one H200.", "HSE06-D3(BJ) single point of a molecule in our DFT code, with a search for lower electronic states, 2 runs (10 atoms): 21 to 24 s each on 8 vCPUs (AMD EPYC, Intel Xeon).", "rev-vdW-DF2 single points on 5 structures in our DFT code, with a search for lower electronic states, 2 runs (160 atoms): 457 to 555 s each on 16 vCPUs (AMD EPYC).", "RPBE single points on 5 structures in our DFT code, with a search for lower electronic states, 2 runs (160 atoms): 308 to 395 s each on 16 vCPUs (AMD EPYC).", "HSE06-D3(BJ) single points on 5 structures in our DFT code, with a search for lower electronic states, 2 runs (160 atoms): 83 to 109 s each on one H200.", "r²SCAN+rVV10 force constants by finite differences in our DFT code, 10 runs (138 to 160 atoms): 649 to 2,345 s each on 16 vCPUs (AMD EPYC, Intel Xeon).", "r²SCAN+rVV10 force constants by finite differences in our DFT code, 3 runs (10 to 22 atoms): 73 to 278 s each on 8 vCPUs (AMD EPYC, Intel Xeon)."]}